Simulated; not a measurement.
{"formula": "LuAuAl", "space_group": "P-62m", "property": "Bader charges", "method": {"name": "r²SCAN, with Bader's analysis of the density", "program": "our DFT code", "known_error": "In our tests on over 100 crystals, our DFT code's and VASP's mean charges of an element differed by 0.01 e in the median, and by about 0.3 e at most, in perchlorates, where our DFT code's match a calculation with all the electrons."}, "notes": ["Sites are numbered by element in the order of the structure's list, and are given only where an element's atoms differ by 0.05 e or more.", "A Bader charge is not an oxidation state: in a salt it's usually smaller, and in an alloy it also counts how the atoms share the space.", "Our own script averages the atoms' charges, and gives any maximum of the density on a bond between two like atoms of a non-metal or metalloid to those atoms.", "Electrons between the atoms, as in an electride, count as an atom's unless the density has a maximum there.", "The values leave out spin–orbit coupling."], "values": {"mean_charges_e": {"Lu": 1.69, "Au": -2.85, "Al": 1.17}, "charges_of_unlike_sites_e": {"Au1": -3.39, "Au2": -2.59}, "mean_basin_volumes_Å3": {"Lu": 14.9, "Au": 32.8, "Al": 11.7}}, "structure": {"cell": {"a": 7.129, "c": 4.048}, "sites": [["Lu", "3f", 0.4144, 0, 0], ["Au", "1a", 0, 0, 0], ["Au", "2d", "1/3", "2/3", 0.5], ["Al", "3g", 0.7577, 0, 0.5]], "relaxed_in": "r²SCAN", "starting_structure": "a calculated one from the Materials Project"}, "ground_state": {"method": "r²SCAN", "program": "our DFT code", "energy_above_hull_meV_per_atom": 0, "magnetic_order": "none"}, "run_times": {"this_property": ["Our DFT code, r²SCAN single point with Bader charges (9 atoms, 588 k-points): 33 s on 4 vCPUs (AMD EPYC)."]}}